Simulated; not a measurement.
{"formula": "Al2O3", "space_group": "Pbcn", "property": "point defect", "of": {"defect": "Mn on Al's site"}, "method": {"name": "HSE06 supercell at one k-point, with the atoms held where r²SCAN left them after a search in PBEsol, and corrected for its size", "program": "VASP 6.6.1, with our DFT code for the band gap and the permittivities, and pydefect 0.10.1 for the correction", "known_error": "Twelve levels of V to Ni in five semiconductors, none an oxide or halide, lay 0.2 eV too near the valence band on average and up to 0.75."}, "notes": ["Charges from +4 to −2 were calculated, in a supercell of 80 atoms whose images lie 9.6 Å apart. There, at one mean-value k-point, away from Γ, VASP relaxed 40 defect structures with PBEsol, and then, with r²SCAN, the best at each charge that the defect held. A relaxation stops, often at its first step in the second functional, once it is predicted to gain under 4 meV more in the first or 8 meV in the second, and that gain is counted. One that runs out of steps may have up to 50 meV left. The size correction (after Kumagai and Oba) uses a static permittivity of 9.9 to 13.8 by axis.", "VASP then ran HSE06 on four of the defect's structures and on the perfect cell, with the atoms held. Those are the states that were stable in r²SCAN or might become so, with any other spin that lay lowest in PBEsol but that neither of the two could hold, and the hybrid hasn't tested any other charge. The valence-band top is the perfect cell's highest level, moved by r²SCAN's step from its k-point to the true top, and the gap of 7.5 eV is HSE06's by our DFT code.", "Only the nearest neighbours are listed, so longer bonds may be left out.", "The remaining notes are on the crystal's structure and ground state.", "The gap in r²SCAN is typically 20 to 30% too narrow, by our tests."], "caution": "Some of these results are doubtful; see the notes after them.", "values": {"host_band_gap_eV": 7.49, "stable_charges": [1, 0, -1], "transition_levels": [{"charges": "+1/0", "above_valence_band_eV": 2.31, "below_conduction_band_eV": 5.18}, {"charges": "0/-1", "above_valence_band_eV": 3.66, "below_conduction_band_eV": 3.83}]}, "structure": {"cell": {"a": 7.018, "b": 4.798, "c": 4.939}, "sites": [["Al", "8d", 0.1093, 0.2479, 0.031], ["O", "4c", 0, 0.9501, 0.25], ["O", "8d", 0.1541, 0.393, 0.3981]], "relaxed_in": "r²SCAN", "starting_structure": "a calculated one from the Materials Project"}, "ground_state": {"method": "r²SCAN", "program": "our DFT code", "energy_above_hull_meV_per_atom": 101, "magnetic_order": "none"}, "notes_on_the_results": {"notes": ["As the Fermi level rises through the gap, the defect's charge goes from +1 to 0, then −1. (+1/0) lies 2.31 eV above the valence-band top and 5.18 eV below the conduction-band bottom. (0/−1) lies 3.66 eV above the valence-band top and 3.83 eV below the conduction-band bottom.", "Counting from the valence-band top, the study from r²SCAN's energies, in the same gap, has (+1/0) at 2.99 eV; (0/−1) at 4.13 eV.", "At a charge of +1, with three unpaired electrons and 94% of the atoms' spin on one Mn, it has 6 O at 1.84 to 1.96 Å, where Al had 6 O at 1.85 to 2.01 Å. At a charge of 0, with four unpaired electrons and 95% of the atoms' spin on one Mn, it has 6 O at 1.91 to 2.17 Å, where Al had 6 O at 1.85 to 2.01 Å. At a charge of −1, with five unpaired electrons and 95% of the atoms' spin on one Mn, it has 6 O at 2.02 to 2.28 Å, where Al had 6 O at 1.85 to 2.01 Å.", "In HSE06 some of the charge is in a band at a charge of +4, so that state is left out.", "At a charge of −2 at least one starting structure didn't settle, or rearranged the whole cell, and is left out. Where Mn has a partly filled d or f shell, its levels are less sure, since its structures and spins come from semilocal functionals, and a hybrid too can misplace such a shell.", "HSE06 often makes so wide a gap too narrow, by a few tenths of an eV or, in the widest, by over 2 eV, so levels may lie further from one edge or both than is given, and one just inside the true gap may be missed.", "The remaining notes are on the crystal's structure and ground state.", "The crystal lies 101 meV per atom above another structure of this formula, a measured one (COD 2300448) in space group R-3c."]}, "run_times": {"this_property": ["Our DFT code, r²SCAN single point (20 atoms, 72 k-points): 9 s on 4 vCPUs (Intel Xeon Platinum 8375C).", "Our DFT code, HSE06 single point (20 atoms, 32 k-points): 9 s on 16 vCPUs (AMD EPYC).", "Our DFT code, r²SCAN single point with band energies (20 atoms, 96 k-points, bands at 4 k-points): 6 s on 16 vCPUs (AMD EPYC).", "Our DFT code, r²SCAN DFPT Γ-point phonons, permittivity and Born charges with their ground state (20 atoms, 72 k-points, further k-points of its own for the field's response): 20 s on 16 vCPUs (AMD EPYC).", "pydefect, finite-size charge corrections, 42 runs: 2 to 3 s each on 4 vCPUs (AMD EPYC), summing to 1.8 min.", "Its runs, timed or not, include those on the perfect crystal, and the semilocal search for the defect's structures."]}}